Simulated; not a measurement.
{"formula": "Rb3AuAt2", "space_group": "Immm", "property": "Mössbauer parameters", "of": {"nucleus": "197Au"}, "method": {"name": "r²SCAN+rVV10", "program": "dft", "known_error": "Those of linear gold(I) were 11 to 38% too small, and those of square-planar gold(III) up to 1.9 mm/s off, most of all where the measured one is near zero."}, "notes": ["Spin–orbit coupling is left out, which can move the gradients at and beside Au and At. In our tests it moved some heavy elements' by next to nothing, and Bi's in Bi₂Se₃ by over half.", "The line was fitted to shifts from −1.47 to +2.45 mm/s, so one outside that range may be further off.", "The remaining notes are on the crystal's structure and ground state.", "Nearly all the compounds of At from which the hull is built are copies of like elements' compounds, so a missing competing phase is likelier than usual.", "Spin–orbit coupling, left out unless a result names it, is strong in At. In our r²SCAN tests it raised four astatides' formation energies by 0.2 eV per At atom, lowered KAtF₄'s by as much, and narrowed the astatides' gaps by up to 0.9 eV.", "The gap in r²SCAN+rVV10 is typically 20 to 30% too narrow, by our tests.", "With spin–orbit coupling a gap in r²SCAN+rVV10 is usually too narrow, so it needn't be nearer the real one than the gap without."], "structure": {"cell": {"a": 5.132, "b": 7.307, "c": 15.424}, "sites": [["Rb", "2a", 0, 0, 0], ["Rb", "4i", 0, 0, 0.3473], ["Au", "2d", 0.5, 0, 0.5], ["At", "4j", 0.5, 0, 0.1715]], "relaxed_in": "r²SCAN+rVV10", "starting_structure": "a guess, made by putting other elements into another crystal's structure, with its cell estimated from like compounds, by learned potentials and a fit to DFT's volumes"}, "values": {"sites": {"Au": {"isomer_shift_mm_per_s": null, "quadrupole_splitting_mm_per_s": 0.18, "Vzz_1e21_V_per_m2": 1.74, "asymmetry": 0.16, "Vzz_axis": "along a"}}}, "ground_state": {"method": "r²SCAN+rVV10", "program": "dft", "energy_above_hull_meV_per_atom": 50, "magnetic_order": "none"}, "notes_on_the_results": {"notes": ["The parameters are for atoms at rest. Velocities are for the γ ray of 77.3 keV. The splitting has the sign of eQVzz, for the ground level's tabulated quadrupole moment Q of +547 mb (Stone, IAEA, INDC(NDS)-0833, 2021).", "At Au the isomer shift comes out as +8.20 mm/s.", "By Löwdin's projections in the DFT code, Au's d orbitals hold 9.97 electrons, and dxy + dx²−y² − (dxz + dyz)/2 − dz² is 0.00, with z along the axis of Vzz. These counts move charge from anions to cations, so they compare only between sites with like neighbours, and to about 0.03 electron. A positive imbalance makes Vzz more positive, but uneven p orbitals, which aren't counted, often outweigh it.", "The isomer shift is against a source in Pt, from the density at the nucleus by a straight line that is fitted to the measured shifts of 12 sites. It misses those by nearly a fifth of their range, so the shift isn't given as a value."]}, "run_times": {"this_property": ["r²SCAN+rVV10 single point with electric field gradients (6 atoms, 135 k-points): 17 s on 4 vCPUs (Intel Xeon).", "r²SCAN+rVV10 single point (6 atoms, 135 k-points): 21 s on 4 vCPUs (Intel Xeon).", "Together these used 2.5 vCPU-minutes."]}}